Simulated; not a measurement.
{"formula": "ScAuIn2", "space_group": "P4/mmm", "property": "relaxed structure and formation energy", "method": {"name": "r²SCAN", "program": "dft", "known_error": "On alloys and other crystals with few anions or none in our tests, it missed measured formation enthalpies by 0.05 eV per atom and volumes by 1.5% on average. Its competing phases and elements may have used any of our builds. Put on one zero, their energies agreed within 0.13 meV per atom in nine of ten, but about one magnetic run in fifty ended in another state."}, "notes": ["A learned potential took the relaxation's first steps, and DFT finished it. No distortion of lower symmetry was looked for, except any that an order of spins or orbitals brings, so the crystal may be unstable against one.", "The values with spin–orbit coupling rest on a further run, with no atom moved. All the others leave it out.", "The hull is built from a list of measured and predicted phases of these elements, in the same method. Most of those were relaxed by a learned potential and then loosely by DFT, which in a few left the potential's cell as it was.", "In our tests the cohesive energies of 22 transition metals missed by 0.4 eV per atom on average, and a compound carries its elements' errors in proportion.", "The states at the Fermi level are averaged over about 0.1 eV.", "The formation energy is relative to hcp Sc (ferromagnetic in r²SCAN, unlike the real metal; the moments lower that metal by about 40 meV per Sc atom), fcc Au and tetragonal In.", "Our list of phases has no other structure of this formula, so none was compared."], "values": {"formation_energy_eV_per_atom": -0.512, "energy_above_hull_meV_per_atom": 66, "cohesive_energy_eV_per_atom": 3.57, "band_gap_eV": 0.0, "states_at_fermi_level_per_eV_per_atom": 0.44, "unenhanced_sommerfeld_coefficient_mJ_per_K2_per_mol_of_atoms": 1.03, "density_g_per_cm3": 9.48, "volume_Å3_per_atom": 20.64, "magnetic_order": "none", "formation_energy_with_spin_orbit_eV_per_atom": -0.52, "band_gap_with_spin_orbit_eV": 0.0, "states_at_fermi_level_with_spin_orbit_per_eV_per_atom": 0.44, "dimensions_of_bonding": 3, "is_polar": false, "nearest_neighbours_Å": {"Au–In": 3.08, "Sc–In": 3.08}, "neighbours": {"Sc": "8 In at 3.08 Å and 4 Au at 3.08 Å [cuboctahedron]", "Au": "8 In at 3.08 Å and 4 Sc at 3.08 Å [cuboctahedron]", "In": "4 Sc at 3.08 Å, 4 Au at 3.08 Å and 4 In at 3.08 Å [cuboctahedron]"}, "lowest_mixture_of_other_formulas": [{"formula": "ScAuIn", "space_group": "P-62c", "share_of_atoms": 0.562, "formation_energy_eV_per_atom": -0.748, "structure_is_by_analogy": true}, {"formula": "ScIn3", "space_group": "Pm-3m", "share_of_atoms": 0.25, "formation_energy_eV_per_atom": -0.396, "structure_is_from": "the Materials Project"}, {"formula": "AuIn2", "space_group": "Fm-3m", "share_of_atoms": 0.188, "formation_energy_eV_per_atom": -0.312, "structure_is_from": "the Materials Project"}], "energy_above_that_mixture_meV_per_atom": 66}, "structure": {"cell": {"a": 4.362, "c": 4.339}, "sites": [["Sc", "1a", 0, 0, 0], ["Au", "1c", 0.5, 0.5, 0], ["In", "2e", 0, 0.5, 0.5]], "relaxed_in": "r²SCAN", "before_relaxation": {"source": "a calculated one from the Alexandria database", "space_group": "P4/mmm", "cell": {"a": 4.411, "c": 4.34}, "sites": [["Sc", "1a", 0, 0, 0], ["Au", "1c", 0.5, 0.5, 0], ["In", "2e", 0, 0.5, 0.5]]}}, "notes_on_the_results": {"notes": ["No lower state came from starting with parallel or opposed spins."]}, "run_times": {"relaxation_and_ground_state": ["The learned potential PET-MAD, first guess at the structure, which DFT may not use (4 atoms): 17 s on 4 vCPUs (AMD EPYC).", "r²SCAN single point, 11 runs: from 6 s (4 atoms, 384 k-points, light settings) to 26 s (8 atoms, 192 k-points, spin-polarised, light settings) on 4 vCPUs (Intel Xeon), summing to 2.4 min.", "r²SCAN relaxation (4 atoms, 432 k-points, 6 steps): 14 s on 4 vCPUs (Intel Xeon).", "r²SCAN relaxation (4 atoms, 2,592 k-points, 5 steps): 12 s on 16 vCPUs (Intel Xeon).", "r²SCAN single point with band energies (4 atoms, 588 k-points, bands at 249 k-points): 10 s on 4 vCPUs (Intel Xeon).", "r²SCAN single point with density of states (4 atoms, 13×13×13 k-mesh): 23 s on 4 vCPUs (Intel Xeon).", "r²SCAN+SOC single point with density of states (4 atoms, 13×13×13 k-mesh): 12 s on 16 vCPUs (AMD EPYC).", "Together these used 20 vCPU-minutes."]}}